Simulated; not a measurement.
{"material": "amorphous As₅₀Se₃₄Te₁₆", "family": "infrared chalcogenide glasses", "design": {"base": "As", "second": "Te", "second_percent": 16, "third": "Se", "third_percent": 34, "fourth": null, "fourth_percent": 0}, "nominal_atomic_percent": {"As": 50.0, "Se": 34.0, "Te": 16.0}, "method": "One cell of this glass, which learned potentials quenched from the melt and DFT then relaxed. One cell's values scatter about the glass's. The melts were cooled under a load, which was chosen to bring six trial glasses near their measured densities. So fast a quench leaves more disorder than a real glass has, and the composition may really crystallise or unmix. VASP then calculated the cells in r²SCAN+rVV10 at one k-point, without spin. A cell counts as relaxed if no force is over 0.15 eV/Å. A learned potential proposes how the ions follow a strain or a field, and directions in which it slides are pinned. That can leave one cell's modulus a fifth too high. The moduli are Voigt's averages, an upper bound. Neighbours are counted within 0.4 Å of the sum of their covalent radii but not across four-membered rings, and their means are over the atoms. The mean bond length averages each kind of bond's median. The formation energy is from the elements' crystals and molecules, whose runs had their own cutoff and k-meshes, with no correction. The electrons' responses are plain r²SCAN's. The spectrum is of independent electrons on a finer mesh, with the empty bands raised by HSE06's shift. Tauc's line is fitted where α is 100,000 to 400,000 per cm. The index is at 1550 nm, from that spectrum alone. The index leaves out the defects' absorption, below the Tauc gap or under 0.25 eV in r²SCAN. A nearly gapless cell's index can be a fifth from the others'.", "check_against_measurements": {"summary": "Against measurements on chalcogenide films and glasses, this method's mean error, and its root-mean-square error in a change, were: density 3% low and 4% (32 cases, and 1 with no value); Young's modulus 14% low and 20% (32 cases); index 7% high and 11% (18 cases); dielectric constant κ 4% high and 24% (8 cases, and 2 with no value); Tauc gap 22% low and 29% (27 cases). Over amorphous materials of all sorts, they were 1% high and 2% for 50 bond lengths, and 1% high and 13% for 53 coordination numbers. Between like materials the Tauc gap did no better than predicting no change. There were too few cases to judge dielectric constant κ. No formation energy or thermal conductivity was compared.", "properties": {"density": {"bar": "met", "least_change_taken_as_resolved": "10%"}, "Young's modulus": {"bar": "missed, with an error in a change of 20%, against a bar of 13% and 44% for predicting no change", "least_change_taken_as_resolved": "22%"}, "refractive index": {"bar": "missed, with an error in a change of 11%, against a bar of 3.5% and 22% for predicting no change", "least_change_taken_as_resolved": "13%"}, "mean bond length": {"bar": "missed, with an error in a change of 2.7% among films, against a bar of 2% and 22% for predicting no change", "least_change_taken_as_resolved": "4%"}, "mean coordination number": {"bar": "missed, with an error in a change of 13% (15% among films), against a bar of 10% and 69% for predicting no change", "least_change_taken_as_resolved": "17%"}}, "failed": {"Tauc gap, between like materials": "an error in a change of 29%, against a bar of 9% and 24% for predicting no change"}}, "atoms_in_the_cell": {"As": 50, "Se": 34, "Te": 16}, "density_g_per_cm3": 4.741, "youngs_modulus_gpa": 14.397, "mean_coordination": 2.5, "mean_bond_length_angstrom": 2.494, "formation_energy_ev_per_atom": 0.024, "bulk_modulus_gpa": 14.695, "shear_modulus_gpa": 5.385, "failures": [], "structure_from_the_learned_potential": {"cubic_cell_side_angstrom": 14.353, "positions_angstrom": {"As": [[8.513, 14.036, 1.623], [14.323, 6.425, 3.115], [13.665, 7.011, 8.952], [11.911, 3.803, 4.105], [7.367, 1.318, 13.18], [2.126, 2.174, 5.288], [3.322, 11.308, 5.087], [12.747, 4.582, 11.741], [10.759, 13.153, 4.083], [6.346, 13.998, 0.366], [14.088, 3.623, 9.911], [3.722, 7.167, 10.943], [11.676, 10.096, 5.153], [4.749, 12.946, 11.285], [2.138, 0.727, 10.902], [7.509, 3.267, 0.383], [5.533, 9.278, 3.441], [12.222, 6.908, 0.153], [3.14, 11.129, 7.516], [12.732, 13.214, 11.62], [12.875, 1.496, 9.598], [3.664, 5.148, 3.88], [3.328, 6.952, 7.124], [8.986, 8.406, 0.854], [6.503, 4.841, 6.415], [12.697, 12.347, 5.511], [1.35, 1.846, 7.639], [7.945, 10.695, 0.741], [10.216, 0.129, 7.598], [11.796, 1.156, 11.792], [7.315, 7.227, 13.836], [9.244, 8.165, 4.748], [10.817, 2.369, 8.465], [6.374, 8.958, 12.314], [5.528, 3.605, 4.457], [14.248, 3.902, 13.604], [13.667, 1.071, 3.894], [2.09, 7.029, 12.855], [3.97, 4.308, 0.16], [2.378, 9.51, 12.951], [8.677, 6.385, 11.946], [14.203, 11.478, 0.275], [7.1, 11.078, 4.11], [7.942, 9.796, 6.052], [9.369, 13.694, 9.806], [3.256, 13.7, 2.138], [1.269, 13.358, 13.775], [7.87, 4.511, 9.397], [1.036, 7.711, 6.455], [1.837, 13.31, 4.944]], "Se": [[5.428, 12.512, 5.143], [0.069, 10.12, 12.647], [1.386, 8.143, 4.117], [6.873, 4.773, 11.563], [1.267, 0.473, 1.351], [2.656, 3.799, 2.134], [2.97, 9.442, 10.629], [11.323, 12.269, 9.91], [4.171, 0.786, 12.187], [2.003, 4.562, 5.496], [9.383, 0.123, 13.77], [13.414, 6.849, 11.388], [9.911, 11.06, 6.546], [3.229, 12.167, 0.249], [9.183, 2.656, 10.246], [13.273, 8.224, 1.854], [0.088, 11.993, 3.901], [12.561, 6.073, 4.756], [7.705, 10.939, 12.757], [3.819, 6.721, 0.154], [2.492, 5.99, 9.218], [10.774, 8.601, 13.587], [11.762, 0.375, 2.604], [13.755, 3.173, 2.7], [5.879, 3.616, 8.359], [4.933, 1.031, 1.661], [4.473, 1.757, 5.545], [3.312, 1.659, 9.004], [2.444, 12.671, 10.606], [5.717, 13.672, 9.172], [12.944, 4.875, 8.201], [13.416, 1.619, 13.555], [5.673, 9.915, 1.13], [12.747, 2.225, 5.847]], "Te": [[2.297, 3.705, 12.496], [7.679, 8.219, 10.169], [8.199, 0.992, 6.125], [8.909, 3.706, 6.107], [10.917, 10.883, 2.736], [7.549, 11.892, 9.122], [7.07, 7.12, 3.662], [8.369, 2.124, 2.544], [9.864, 4.0, 13.741], [11.838, 12.333, 13.927], [10.567, 5.412, 1.644], [0.666, 13.702, 7.322], [11.52, 8.474, 8.291], [9.53, 6.908, 7.153], [4.769, 9.063, 7.616], [0.736, 10.072, 7.498]]}}, "structure_relaxed_by_dft": {"cubic_cell_side_angstrom": 14.37, "positions_angstrom": {"As": [[8.579, 13.999, 1.426], [14.361, 6.51, 3.174], [13.745, 6.978, 8.979], [11.908, 3.886, 4.09], [7.16, 1.585, 13.355], [2.189, 2.135, 5.265], [3.37, 11.286, 5.118], [12.62, 4.572, 11.732], [10.903, 13.308, 4.007], [6.324, 14.043, 0.355], [14.101, 3.676, 9.969], [3.785, 7.41, 11.008], [11.643, 10.099, 5.044], [4.723, 13.003, 11.295], [2.052, 0.764, 10.913], [7.515, 3.351, 0.749], [5.52, 9.312, 3.296], [12.244, 7.038, 0.297], [3.145, 11.136, 7.55], [12.756, 13.174, 11.63], [12.996, 1.496, 9.567], [3.694, 5.03, 3.837], [3.422, 6.946, 7.254], [8.852, 8.359, 0.698], [6.629, 4.749, 6.335], [12.743, 12.314, 5.458], [1.22, 1.847, 7.574], [7.923, 10.682, 0.629], [10.338, 0.049, 7.677], [11.848, 1.122, 11.714], [7.198, 7.338, 13.555], [9.336, 8.196, 4.494], [10.911, 2.337, 8.446], [6.456, 9.171, 11.982], [5.547, 3.444, 4.462], [14.15, 3.89, 13.582], [13.812, 1.135, 3.742], [2.132, 7.007, 12.902], [3.893, 4.28, 0.175], [2.213, 9.503, 13.189], [8.793, 6.451, 11.875], [13.988, 11.648, 0.494], [7.072, 11.128, 3.998], [7.979, 9.744, 5.852], [9.443, 13.622, 9.853], [3.096, 13.715, 2.213], [1.138, 13.36, 13.803], [7.974, 4.512, 9.314], [1.124, 7.701, 6.552], [1.89, 13.316, 5.036]], "Se": [[5.508, 12.371, 5.427], [14.249, 10.072, 13.021], [1.507, 8.145, 4.231], [6.978, 4.847, 11.45], [1.391, 0.713, 1.127], [2.713, 3.558, 2.164], [2.702, 9.562, 10.836], [11.385, 12.174, 9.91], [4.086, 0.855, 12.176], [2.075, 4.528, 5.512], [9.216, 0.307, 13.575], [13.321, 6.841, 11.398], [9.886, 11.101, 6.463], [3.096, 12.172, 0.355], [9.313, 2.692, 10.235], [13.168, 8.345, 2.104], [0.18, 11.983, 3.918], [12.73, 6.067, 4.894], [7.789, 11.076, 12.675], [3.611, 6.682, 0.395], [2.635, 6.024, 9.369], [10.734, 8.604, 13.607], [12.11, 0.11, 2.34], [13.705, 3.283, 2.618], [5.996, 3.544, 8.302], [5.154, 0.635, 2.177], [4.505, 1.762, 5.803], [3.167, 1.757, 8.987], [2.459, 12.744, 10.542], [5.797, 13.798, 9.239], [13.022, 4.856, 8.181], [13.324, 1.622, 13.6], [5.631, 9.876, 0.966], [12.624, 2.059, 5.669]], "Te": [[2.24, 3.695, 12.526], [8.01, 8.307, 10.078], [8.242, 0.84, 6.261], [8.98, 3.514, 6.019], [10.641, 10.955, 2.747], [7.571, 11.986, 8.964], [7.048, 7.154, 3.614], [8.526, 1.938, 2.677], [9.762, 4.147, 13.973], [11.674, 12.367, 13.867], [10.618, 5.577, 1.819], [0.642, 13.669, 7.354], [11.608, 8.417, 8.133], [9.665, 6.893, 6.898], [4.753, 9.086, 7.927], [0.768, 10.058, 7.6]]}}, "run_times": ["melt and quench on a learned NEP in LAMMPS, and an anneal on PET-MAD-S 1.6, 6 runs (100 atoms): 1,156 to 1,671 s each on 4 vCPUs (AMD EPYC).", "r²SCAN+rVV10 relaxation in VASP, 6 runs (100 atoms): 584 to 1,285 s each on 16 vCPUs (AMD EPYC, Intel Xeon).", "r²SCAN response to a field in VASP, 4 runs (100 atoms): 1,845 to 3,624 s each on 16 vCPUs (AMD EPYC, Intel Xeon).", "r²SCAN+rVV10 force constants in VASP, 3 runs (100 atoms): 563 to 852 s each on 16 vCPUs (AMD EPYC, Intel Xeon).", "r²SCAN+rVV10 elastic constants in VASP, 6 runs (100 atoms): 692 to 1,816 s each on 16 vCPUs (AMD EPYC, Intel Xeon).", "HSE06 levels in VASP, 4 runs (100 atoms): 200 to 360 s each on 16 vCPUs (AMD EPYC).", "r²SCAN optical spectrum in VASP, 4 runs (100 atoms): 407 to 754 s each on 16 vCPUs (AMD EPYC, Intel Xeon)."]}